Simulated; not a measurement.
{"formula": "CsBiO3", "space_group": "R-3", "property": "refractive index and optical absorption", "method": {"name": "r²SCAN by independent particles, moved to HSE06's gap, without excitons, local fields, phonons or spin–orbit coupling", "program": "dft", "known_error": "In our tests on 54 crystals with direct gaps over 1.2 eV, it missed the refractive index measured below the gap by 3% on average, while Abbe numbers were about a quarter too high, and absorption near the edge was often only half the measured."}, "notes": ["If p, d or f levels of Bi form a band edge, spin–orbit coupling mixes them, which can brighten a weak or forbidden transition, though not one that parity forbids.", "The onsets share the error of HSE06's gap. In our tests on 150 semiconductors to which it gave 1 to 4 eV, HSE06 missed the measured gap by 0.3 eV on average, and was up to about 1 eV too narrow in ionic ones.", "The remaining notes are on the crystal's structure and ground state.", "The gap in r²SCAN is typically 20 to 30% too narrow, by our tests."], "structure": {"cell": {"a": 5.794, "c": 20.893}, "sites": [["Cs", "6c", 0, 0, 0.1332], ["Bi", "6c", 0, 0, 0.335], ["O", "18f", 0.0036, 0.419, 0.9408]], "relaxed_in": "r²SCAN", "starting_structure": "a calculated one from the Open Quantum Materials Database"}, "values": {"refractive_index_at_long_wavelengths": 1.98, "electronic_permittivity": 3.92, "refractive_index_at_589_nm": 2.1, "refractive_index_at_589_nm_by_polarisation": {"across c": 2.13, "along c": 2.04}, "birefringence_at_long_wavelengths": 0.054, "birefringence_at_589_nm": 0.085, "abbe_number": null, "onset_of_direct_absorption_at_1_per_μm_eV": 2.7, "onset_above_band_gap_eV": 0.28, "onset_of_direct_absorption_at_10_per_μm_eV": 3.11, "direct_absorption_at_589_nm_per_μm": 0, "efficiency_of_an_ideal_solar_cell_0.5_μm_thick_by_direct_absorption_percent": 8.2}, "ground_state": {"method": "r²SCAN", "program": "dft", "energy_above_hull_meV_per_atom": 0, "magnetic_order": "none"}, "notes_on_the_results": {"notes": ["Every transition is moved up by 0.81 eV, which makes the least direct gap 2.55 eV, as in HSE06. The band gap in HSE06 is 2.41 eV, and without phonons nothing is absorbed between the two.", "The transition across r²SCAN's least direct gap, at Γ, is weak: its Kane energy 2|p|²/m is 0.11 eV, as a mean over polarisations (0.16 across c and 0.00 along c). That is summed over the 2 transitions within about 0.03 eV of the lowest. The first transition at that point whose mean Kane energy is 1 eV or more lies 0.42 eV higher.", "The polarisations' onsets lie close together: their spread, from where one reaches 1 per μm to where all do, is 0.02 eV.", "Up to 10 eV, the mean ε₂, smoothed by 0.1 eV, has peaks of 2.9 at 3.8 eV, 2.0 at 6.0 eV, 4.2 at 7.5 eV and 4.6 at 8.5 eV.", "The mean index rises by 0.1512 from 656 to 486 nm, for an Abbe number of 7.3, which doesn't count, since the crystal absorbs at or near those wavelengths.", "Sunlight (AM1.5G) offers 7.4 mA/cm² above the band gap of 2.41 eV, of which a film 500 nm thick on a mirror, with no reflection at its front, absorbs 4.3 by direct transitions. With only the radiative loss of a perfect absorber with that gap, a film's efficiency would be 8.2%."]}, "run_times": {"this_property": ["HSE06 single point with band energies (10 atoms, 4×4×4 k-mesh, bands at 1 k-point): 17 s on 16 vCPUs (AMD EPYC).", "r²SCAN single point with independent-particle optics (10 atoms, 81 k-points, 82 bands, k·p interpolation between the k-points): 29 s on 4 vCPUs (Intel Xeon).", "r²SCAN single point with independent-particle optics (10 atoms, 81 k-points, 1 k-point for the optics, 17 empty bands): 14 s on 4 vCPUs (Intel Xeon).", "Together these used 7.4 vCPU-minutes."]}}